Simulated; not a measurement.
{"formula": "Ag3TaTe2Se2", "space_group": "Cmm2", "property": "dielectric response", "method": {"name": "r²SCAN perturbation theory for the field, and r²SCAN+rVV10 finite displacements for the vibrations, at 0 K", "program": "dft", "known_error": "In our tests against measurements, in r²SCAN, electronic permittivities over 5, in transition metals' compounds, were typically 16% too high (12 crystals), and static ones under 20 in those compounds were 13% off (10, mostly measured at room temperature)."}, "notes": ["In our tests on crystals that have gaps under 1.5 eV and no Pb or Bi, the electronic permittivity was up to 40% off.", "The indices and the reflectance, at normal incidence, hold well below the gap and above the vibrations, and the polarisability is by Clausius and Mossotti's relation. A single permittivity is a mean over directions, and the single index and the reflectance follow from the mean electronic permittivity. The principal indices are listed lowest first, and the birefringence is their spread.", "Tensors have x along a and y in the plane of a and b, and a Born tensor is that of the atom at its site's listed position, with a row for each direction of the field. An element's sites are numbered in the structure's order.", "The listed frequencies are harmonic, at Γ and transverse, with each degenerate set given once. Stability away from Γ wasn't calculated.", "The static permittivity is for a cell that keeps its shape, so it leaves out any part from a piezoelectric strain.", "The values leave out spin–orbit coupling.", "The remaining notes are on the crystal's structure and ground state.", "r²SCAN+rVV10 puts Cu's and Ag's filled d levels too high, so such a compound's gap is typically 0.6 to 1.1 eV too narrow, and can close."], "structure": {"cell": {"a": 8.58, "b": 9.116, "c": 6.233}, "sites": [["Ag", "2a", 0, 0, 0], ["Ag", "4c", 0.25, 0.25, 0.4907], ["Ta", "2a", 0, 0, 0.4968], ["Te", "4d", 0.26, 0, 0.2484], ["Se", "4e", 0, 0.2191, 0.7258]], "relaxed_in": "r²SCAN+rVV10", "starting_structure": "a calculated one, made by putting other elements into a structure from the Materials Project or the Crystallography Open Database and relaxing it with the learned potential PET-OMat"}, "values": {"static_permittivity": 6.39, "electronic_permittivity": 5.98, "ionic_permittivity": 0.41, "refractive_index": 2.45, "principal_refractive_indices": [2.41, 2.454, 2.473], "birefringence": 0.062, "reflectance_below_the_gap": 0.176, "electronic_polarisability_Å3_per_formula_unit": 36.3, "static_permittivity_tensor": [[6.49, 0, 0], [0, 6.49, 0], [0, 0, 6.2]], "electronic_permittivity_tensor": [[6.11, 0, 0], [0, 6.02, 0], [0, 0, 5.81]], "born_charges_e": [{"site": "Ag1", "mean": 0.42, "tensor": [[0.4, 0, 0], [0, 0.38, 0], [0, 0, 0.48]]}, {"site": "Ag2", "mean": 0.43, "tensor": [[0.42, 0.01, 0], [0.06, 0.46, 0], [0, 0, 0.4]]}, {"site": "Ta", "mean": 1.52, "tensor": [[1.43, 0, 0], [0, 1.62, 0], [0, 0, 1.5]]}, {"site": "Te", "mean": -0.56, "tensor": [[-1.07, 0, 0.72], [0, -0.1, 0], [0.71, 0, -0.5]]}, {"site": "Se", "mean": -0.84, "tensor": [[-0.26, 0, 0], [0, -1.36, -0.74], [0, -0.72, -0.89]]}], "infrared_active_frequencies_cm-1": [32, 35, 84, 89, 89, 101, 105, 109, 143, 151, 152, 168, 174, 177, 182, 199, 247, 253], "permittivity_that_each_adds": [0.01, 0.0, 0.05, 0.07, 0.06, 0.0, 0.0, 0.0, 0.0, 0.0, 0.0, 0.01, 0.0, 0.0, 0.02, 0.06, 0.05, 0.07], "other_optical_frequencies_cm-1": [34, 141, 166], "highest_polar_longitudinal_frequency_cm-1": 258}, "ground_state": {"method": "r²SCAN+rVV10", "program": "dft", "energy_above_hull_meV_per_atom": 73, "magnetic_order": "none"}, "notes_on_the_results": {"notes": ["Of the 0.41 that the ions add to the mean permittivity, 0.07 comes from the vibration at 253 cm⁻¹ (kinetic energy 59% Se and 37% Ta), 0.07 from that at 89 cm⁻¹ (35% Ta, 30% Se and 29% Ag) and 0.06 from that at 199 cm⁻¹ (46% Ta and 41% Te). The polar vibrations' mean frequency, weighted by what each adds and taken over inverse squares, is 118 cm⁻¹. That leaves out those under 84 cm⁻¹, which together add only 0.01.", "The lowest optical vibration's kinetic energy is 57% Ag and 35% Te, and the highest one's 59% Se and 37% Ta."]}, "run_times": {"this_property": ["r²SCAN+rVV10 finite-difference Γ-point phonons with their ground state (8 atoms, 72 k-points): 63 s on 16 vCPUs (AMD EPYC).", "r²SCAN DFPT permittivity and Born charges with their ground state (8 atoms, 72 k-points, further k-points of its own for the field's response): 28 s on 16 vCPUs (AMD EPYC).", "Together these used 24 vCPU-minutes."]}}